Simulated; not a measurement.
{"formula": "Sc4Ni2Pt", "space_group": "R-3m", "property": "optical response and colour of a metal", "method": {"name": "r²SCAN", "program": "dft", "known_error": "In our tests on 21 metals, its reflectance near 633 nm missed the measured one by 4 percentage points in the median, but by 19 to 28 in copper, TiN and AuAl₂, and in an earlier test by 38 in VN."}, "notes": ["The spectrum is that of independent particles, without local fields or spin–orbit coupling. The free electrons' damping isn't calculated, but taken as 0.1 eV. The transitions between bands are smeared by 0.1 eV, and their lifetimes, which would smooth peaks and dips, are left out.", "A reflectance is a flat surface's at normal incidence, and the colour is that of its mirror reflection in daylight. They and ε are means over polarisations. The film is free-standing and has that mean ε, and the sunlight is AM1.5G. The sphere is far smaller than the wavelength, and a value for a range is a mean over photon energy. The dip is the lowest clear local minimum from 390 to 750 nm, and its place is only rough.", "The lowest plasmon is taken as the first energy at which ε₁ rises through zero with an ε₂ under 2, or under 5 if that zero is sharp. The strongest peak of energy loss can lie far higher. Over 8 eV ε₁ often grazes zero, so the plasmon can be many eV wide, and another zero could have counted. Its energy hasn't been tested against measurement."], "structure": {"cell": {"a": 4.486, "c": 21.662}, "sites": [["Sc", "6c", 0, 0, 0.1288], ["Sc", "6c", 0, 0, 0.3807], ["Ni", "6c", 0, 0, 0.2542], ["Pt", "3a", 0, 0, 0]], "relaxed_in": "r²SCAN", "starting_structure": "a calculated one from the Alexandria database"}, "values": {"unscreened_plasma_energy_of_free_electrons_eV": 3.48, "polarisation_of_plasmon_and_onset": "none, as they are those of the mean ε", "lowest_plasmon_eV": 12.43, "interband_onset_eV": null, "reflectance_percent": {"450 nm": 42, "550 nm": 44, "633 nm": 47, "650 nm": 49}, "permittivity_at_633_nm": {"ε1": -0.48, "ε2": 12}, "dip_in_reflectance": {"wavelength_nm": 390, "reflectance_percent": 38}, "interband_ε2": {"0.5 eV": 56, "0.75 eV": 51, "1 eV": 36, "1.25 eV": 25, "1.5 eV": 18, "2 eV": 12, "3 eV": 10, "5 eV": 9.7}, "plasmonic_quality_−ε1/ε2_at_633_nm": 0.04, "colour_CIELAB": {"L*": 72, "a*": 1, "b*": 3, "C*": 3}, "sunlight_absorbed_by_an_opaque_piece_percent": 46, "daylight_through_a_10_nm_film_percent": 35, "width_of_hyperbolic_range_eV": 0.0, "absorption_of_a_small_sphere_in_water_um2_per_um3": {"400 to 700 nm": 19, "700 to 1350 nm": 6.7}, "mean_interband_ε2_from_800_to_2500_nm": 37}, "ground_state": {"method": "r²SCAN", "program": "dft", "energy_above_hull_meV_per_atom": 82, "magnetic_order": "none"}, "notes_on_the_results": {"notes": ["The mean ε₁ first rises through zero at 2.00 eV, but with an ε₂ of 12 that is too damped to count as a plasmon. The lowest zero that is sharp, or has little loss, is the plasmon at 12.43 eV.", "Up to 8 eV, the mean ε₂ of the transitions between bands has local peaks of 58 at 0.6 eV and 13 at 4.2 eV. It is already over 1 at 0.3 eV, the lowest energy that is looked at, so no onset is given. A clear window, in which it stays under 1 just above the plasmon, is looked for only where the plasmon lies under 5 eV.", "At 633 nm, by axis, ε is 0.24 + 14i across c and −1.9 + 9.6i along c.", "The absorption of a small sphere of it in water has no strong, clear peak between 0.5 and 5 eV, but rises to 55 μm² per μm³ by 5 eV. The sphere's plasmon needs ε₁ near −3.5 and a small ε₂.", "From 1.94 eV to 2.18 eV, ε₁ is negative for one polarisation and positive for another, and that is the widest of several such stretches. But to count as hyperbolic it has to be larger in size than ε₂ in both, and no such range is 0.05 eV wide. Within that stretch it comes nearest at 2.03 eV, where ε is 0.89 + 14i across c and −0.71 + 9.7i along c."]}, "run_times": {"this_property": ["r²SCAN single point with independent-particle optics (7 atoms, 500 k-points, 123 bands, k·p interpolation between the k-points): 1.8 min on 4 vCPUs (Intel Xeon)."]}}